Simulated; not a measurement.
{"formula": "Sr2RhO4", "space_group": "I4/mmm", "property": "surface energy and work function", "of": {"face": "(1 0 1)", "terminations": ["half a plane of O, with RhO at 0.60 Å beneath it as cut", "half a plane of O, with Sr at 0.72 Å beneath it as cut"]}, "method": {"name": "r²SCAN on a slab", "program": "dft", "known_error": "In our r²SCAN tests on four faces of Fe and Ni, work functions were 0.25 to 1.0 eV too low, and Fe's mean surface energy matched measurement; other magnets' are untested."}, "notes": ["The slab was started in the crystal's magnetic order, and no other was tried at the face.", "The surface stress is rough: in our test on one face of a metal, it went from 0.8 to 1.9 N/m with the mesh and the thickness.", "The moments are sizes, for each element's outermost atoms, however deep those lie. Each is within a sphere whose radius is about 0.4 of its atom's shortest bond, so a change in that bond at the face changes the value by that alone.", "The cut leaves half of one plane on each side, and a face that ends in a whole plane can have very different values.", "The cut breaks 25.3 Sr–O (2.43 to 2.76 Å) and 5.8 Rh–O (1.94 to 2.05 Å) bonds per nm², for the two new faces together.", "The slab's two sides differ, so its energy and stress are their means, and any pair of numbers is in the order of the terminations.", "The slab is bare and stoichiometric. A learned potential (PET-OMat) chose its cut and starting positions, from which r²SCAN relaxed it, with its middle held. A reconstruction may have been missed, and no other thickness was tried.", "The remaining notes are on the crystal's structure and ground state.", "A real form can lie above another if it is made at high pressure or temperature. DFT can also misrank two forms, as r²SCAN puts rutile above anatase, and hcp Co above bcc.", "Without a U, r²SCAN can turn an insulating oxide or halide with moments into a metal.", "r²SCAN can give a metal moments that are too large, or that the real one lacks, and can choose the wrong order."], "caution": "Some of these results are doubtful; see the notes after them.", "values": {"mean_surface_energy_J_per_m2": 1.32, "work_function_eV": [5.29, 3.16], "mean_tensile_surface_stress_averaged_over_directions_N_per_m": 0.1, "outer_atoms_move_out_from_slab_middle_A": [{"O": -0.05}, {"O": -0.5}], "moment_within_spheres_of_topmost_atoms_μB": [{"Rh": {"least": 0.47, "greatest": 1.24}}, {"Rh": 0.46}], "their_moment_within_spheres_in_the_crystal_μB": [{"Rh": 0.6}, {"Rh": 0.6}]}, "structure": {"cell": {"a": 3.889, "c": 12.643}, "sites": [["Sr", "4e", 0, 0, 0.3545], ["Rh", "2a", 0, 0, 0], ["O", "4c", 0, 0.5, 0], ["O", "4e", 0, 0, 0.162]], "relaxed_in": "r²SCAN", "starting_structure": "a calculated one from the Materials Project", "slab": {"atoms": 42, "thickness_A": 11.2, "surface_cell": {"a": 6.89, "b": 7.78, "gamma": 73.6}}}, "ground_state": {"method": "r²SCAN", "program": "dft", "energy_above_hull_meV_per_atom": 12, "magnetic_order": "ferromagnetic", "kind_of_order_is_decided_in_this_method": false}, "notes_on_the_results": {"notes": ["Relaxed in a learned potential, the crystal itself gains a little by distorting, which may have lowered this surface energy by up to 0.07 J/m².", "Another cut of this face gives 1.33 J/m², as the mean of its two sides.", "Another cut of this face gives 1.26 J/m², as the mean of its two sides.", "Another cut of this face gives 1.28 J/m².", "The remaining notes are on the crystal's structure and ground state.", "The crystal lies 12 meV per atom above another structure of this formula, one from the Materials Project in space group I4_1/acd.", "The magnetic order is undecided, since the lowest states are too close to rank with confidence.", "The ground state leaves out spin–orbit coupling, which is strong on Rh, and can change or remove the moments, and with them the order and any gap."]}, "run_times": {"this_property": ["The learned potential PET-OMat, first guess at the structure, which DFT may not use (7 atoms): 7 s on 4 vCPUs (Intel Xeon).", "The learned potential PET-OMat, screening and relaxations of candidate slabs, 3 runs (at most 96 atoms): from 56 s (1 face) to 7.7 min (13 faces) on 16 vCPUs (AMD EPYC), summing to 10 min.", "r²SCAN relaxation in a fixed cell (14 atoms, 100 k-points, spin-polarised, cell with vacuum, 4 steps): 31 s on 4 vCPUs (Intel Xeon 6975P-C).", "r²SCAN relaxation in a fixed cell, 5 runs (spin-polarised, cell with vacuum): from 77 s (21 atoms, 60 k-points, 6 steps) to 8.3 min (42 atoms, 30 k-points, 11 steps) on 16 vCPUs (AMD EPYC), summing to 22 min.", "r²SCAN single point, 8 runs (spin-polarised): from 16 s (14 atoms, 196 k-points, cell with vacuum) to 4.3 min (42 atoms, 56 k-points, cell with vacuum) on 16 vCPUs (AMD EPYC), summing to 18 min.", "r²SCAN single point, 2 runs (spin-polarised): 61 s (7 atoms, 2,156 k-points) and 3.7 min (14 atoms, 1,008 k-points) on 4 vCPUs.", "Together these used 14 vCPU-hours.", "These runs were for 6 cuts of its faces together."]}}